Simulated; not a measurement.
{"series": "Core levels after adsorption of Al(iBu)3 on the metals, nitrides and oxides that meet in selective deposition", "what_changes": "the surface", "about": "These values are gathered from the members' own records, and the series may have further members that aren't given here. A pair of members is compared in the methods that have both. The methods disagree on it if two put it in opposite orders, each by more than any stated margin, and it's otherwise too close to tell if one is within that margin. Signs are counted likewise. A percentage is null where the mean size is within the margin. Agreement between methods doesn't show that they're right.", "quantities": [{"quantity": "Al 2p3/2 binding energy from the clean face's vacuum level, in eV", "methods_and_checks": ["Plane-wave PAW DFT in VASP 6.6.1, as the difference of total energies with and without a core hole, corrected on a surface for the hole's periodic images. Each functional takes the same structure, which r²SCAN+rVV10 in our DFT code relaxed, mostly from a learned potential's proposal. Each element's binding energies are tied to one measured line, so the functionals' agreement on their size shows little, and it's their changes between members that test them. The runs have a frozen core, and on our test molecules r²SCAN's 2p shifts of Al, Si, P and S were on average 6 to 7% larger than all-electron PySCF's, by up to 0.6 eV, and some metals' were off by as large a share or more. A small shift whose initial- and final-state parts nearly cancel can be off by a larger one. A member with unlike atoms of an element gives the sort that its note names. Unless the quantity names an element, that atom can be of another element from one member to the next, as the one that binds comes first. Outside metals each face has its own zero, its vacuum level, so a change of binding energy between faces includes that of their potentials, and spectra wouldn't show it as it stands. Members can differ in their site and coverage, and their own records have the known errors."], "members": [{"member": "hydroxylated α-Al₂O₃(0001), with 15.3 bridging OH per nm²", "note": "2p3/2 of Al in Al(iBu)3, bonded to 3 C, and to O of the surface; its sort is unchecked against measurements", "r²SCAN": 76.67, "HSE06": 76.6, "PBEsol": 76.6}, {"member": "α-cristobalite SiO₂(101) with 4.9 single silanols per nm²", "note": "2p3/2 of Al in Al(iBu)3, bonded to 3 C, and to O of the surface; its sort is unchecked against measurements", "r²SCAN": 77.65, "HSE06": 77.59, "PBEsol": 77.57}], "agreement": {"margin": 0.1, "all methods": {"on_each_member's_sign": {"agree": 2, "disagree": 0}, "on_each_pair's_order": {"agree": 1, "disagree": 0}}, "HSE06 against r²SCAN": {"on_each_member's_sign": {"agree": 2, "disagree": 0}, "on_each_pair's_order": {"agree": 1, "disagree": 0}, "mean_difference": -0.065, "mean_absolute_difference_as_percent_of_the_mean_size": 0.1, "mean_absolute_difference_in_changes_between_members_as_percent_of_their_mean_size": 1.0}, "PBEsol against r²SCAN": {"on_each_member's_sign": {"agree": 2, "disagree": 0}, "on_each_pair's_order": {"agree": 1, "disagree": 0}, "mean_difference": -0.075, "mean_absolute_difference_as_percent_of_the_mean_size": 0.1, "mean_absolute_difference_in_changes_between_members_as_percent_of_their_mean_size": 1.0}}}, {"quantity": "shift from free Al(iBu)3's Al bonded to 3 C, in eV", "methods_and_checks": ["Plane-wave PAW DFT in VASP 6.6.1, as the difference of total energies with and without a core hole, corrected on a surface for the hole's periodic images. Each functional takes the same structure, which r²SCAN+rVV10 in our DFT code relaxed, mostly from a learned potential's proposal. Each element's binding energies are tied to one measured line, so the functionals' agreement on their size shows little, and it's their changes between members that test them. The runs have a frozen core, and on our test molecules r²SCAN's 2p shifts of Al, Si, P and S were on average 6 to 7% larger than all-electron PySCF's, by up to 0.6 eV, and some metals' were off by as large a share or more. A small shift whose initial- and final-state parts nearly cancel can be off by a larger one. A member with unlike atoms of an element gives the sort that its note names. Unless the quantity names an element, that atom can be of another element from one member to the next, as the one that binds comes first. Outside metals each face has its own zero, its vacuum level, so a change of binding energy between faces includes that of their potentials, and spectra wouldn't show it as it stands. Members can differ in their site and coverage, and their own records have the known errors."], "members": [{"member": "hydroxylated α-Al₂O₃(0001), with 15.3 bridging OH per nm²", "note": "2p3/2 of Al in Al(iBu)3, bonded to 3 C, and to O of the surface; counted from free Al(iBu)3's Al bonded to 3 C; its sort is unchecked against measurements", "r²SCAN": -2.0, "HSE06": -2.05, "PBEsol": -2.05}, {"member": "α-cristobalite SiO₂(101) with 4.9 single silanols per nm²", "note": "2p3/2 of Al in Al(iBu)3, bonded to 3 C, and to O of the surface; counted from free Al(iBu)3's Al bonded to 3 C; its sort is unchecked against measurements", "r²SCAN": -1.03, "HSE06": -1.06, "PBEsol": -1.08}], "agreement": {"margin": 0.1, "all methods": {"on_each_member's_sign": {"agree": 2, "disagree": 0}, "on_each_pair's_order": {"agree": 1, "disagree": 0}}, "HSE06 against r²SCAN": {"on_each_member's_sign": {"agree": 2, "disagree": 0}, "on_each_pair's_order": {"agree": 1, "disagree": 0}, "mean_difference": -0.04, "mean_absolute_difference_as_percent_of_the_mean_size": 2.6, "mean_absolute_difference_in_changes_between_members_as_percent_of_their_mean_size": 2.1}, "PBEsol against r²SCAN": {"on_each_member's_sign": {"agree": 2, "disagree": 0}, "on_each_pair's_order": {"agree": 1, "disagree": 0}, "mean_difference": -0.05, "mean_absolute_difference_as_percent_of_the_mean_size": 3.3, "mean_absolute_difference_in_changes_between_members_as_percent_of_their_mean_size": 0.0}}}, {"quantity": "C 1s binding energy from the clean face's vacuum level, in eV", "methods_and_checks": ["Plane-wave PAW DFT in VASP 6.6.1, as the difference of total energies with and without a core hole, corrected on a surface for the hole's periodic images. Each functional takes the same structure, which r²SCAN+rVV10 in our DFT code relaxed, mostly from a learned potential's proposal. Each element's binding energies are tied to one measured line, so the functionals' agreement on their size shows little, and it's their changes between members that test them. The runs have a frozen core, and on our test molecules r²SCAN's 2p shifts of Al, Si, P and S were on average 6 to 7% larger than all-electron PySCF's, by up to 0.6 eV, and some metals' were off by as large a share or more. A small shift whose initial- and final-state parts nearly cancel can be off by a larger one. A member with unlike atoms of an element gives the sort that its note names. Unless the quantity names an element, that atom can be of another element from one member to the next, as the one that binds comes first. Outside metals each face has its own zero, its vacuum level, so a change of binding energy between faces includes that of their potentials, and spectra wouldn't show it as it stands. Members can differ in their site and coverage, and their own records have the known errors."], "members": [{"member": "hydroxylated α-Al₂O₃(0001), with 15.3 bridging OH per nm²", "note": "1s of C in Al(iBu)3, bonded to 2 H, C and Al; its sort is unchecked against measurements", "r²SCAN": 287.29, "HSE06": 287.32, "PBEsol": 287.44}, {"member": "α-cristobalite SiO₂(101) with 4.9 single silanols per nm²", "note": "1s of C in Al(iBu)3, bonded to 2 H, C and Al; the mean of 1 at 287.98 and 2 at 288.32 in r²SCAN; its sort is unchecked against measurements", "r²SCAN": 288.21, "HSE06": 288.25, "PBEsol": 288.33}], "agreement": {"margin": 0.1, "all methods": {"on_each_member's_sign": {"agree": 2, "disagree": 0}, "on_each_pair's_order": {"agree": 1, "disagree": 0}}, "HSE06 against r²SCAN": {"on_each_member's_sign": {"agree": 2, "disagree": 0}, "on_each_pair's_order": {"agree": 1, "disagree": 0}, "mean_difference": 0.035, "mean_absolute_difference_as_percent_of_the_mean_size": 0.0, "mean_absolute_difference_in_changes_between_members_as_percent_of_their_mean_size": 1.1}, "PBEsol against r²SCAN": {"on_each_member's_sign": {"agree": 2, "disagree": 0}, "on_each_pair's_order": {"agree": 1, "disagree": 0}, "mean_difference": 0.135, "mean_absolute_difference_as_percent_of_the_mean_size": 0.0, "mean_absolute_difference_in_changes_between_members_as_percent_of_their_mean_size": 3.3}}}, {"quantity": "shift from free Al(iBu)3's C bonded to 2 H, C and Al, in eV", "methods_and_checks": ["Plane-wave PAW DFT in VASP 6.6.1, as the difference of total energies with and without a core hole, corrected on a surface for the hole's periodic images. Each functional takes the same structure, which r²SCAN+rVV10 in our DFT code relaxed, mostly from a learned potential's proposal. Each element's binding energies are tied to one measured line, so the functionals' agreement on their size shows little, and it's their changes between members that test them. The runs have a frozen core, and on our test molecules r²SCAN's 2p shifts of Al, Si, P and S were on average 6 to 7% larger than all-electron PySCF's, by up to 0.6 eV, and some metals' were off by as large a share or more. A small shift whose initial- and final-state parts nearly cancel can be off by a larger one. A member with unlike atoms of an element gives the sort that its note names. Unless the quantity names an element, that atom can be of another element from one member to the next, as the one that binds comes first. Outside metals each face has its own zero, its vacuum level, so a change of binding energy between faces includes that of their potentials, and spectra wouldn't show it as it stands. Members can differ in their site and coverage, and their own records have the known errors."], "members": [{"member": "hydroxylated α-Al₂O₃(0001), with 15.3 bridging OH per nm²", "note": "1s of C in Al(iBu)3, bonded to 2 H, C and Al; counted from free Al(iBu)3's C bonded to 2 H, C and Al; its sort is unchecked against measurements", "r²SCAN": -1.65, "HSE06": -1.66, "PBEsol": -1.62}, {"member": "α-cristobalite SiO₂(101) with 4.9 single silanols per nm²", "note": "1s of C in Al(iBu)3, bonded to 2 H, C and Al; the mean of 1 at -0.93 and 2 at -0.63 in r²SCAN; counted from free Al(iBu)3's C bonded to 2 H, C and Al; its sort is unchecked against measurements", "r²SCAN": -0.73, "HSE06": -0.72, "PBEsol": -0.74}], "agreement": {"margin": 0.1, "all methods": {"on_each_member's_sign": {"agree": 2, "disagree": 0}, "on_each_pair's_order": {"agree": 1, "disagree": 0}}, "HSE06 against r²SCAN": {"on_each_member's_sign": {"agree": 2, "disagree": 0}, "on_each_pair's_order": {"agree": 1, "disagree": 0}, "mean_difference": 0.0, "mean_absolute_difference_as_percent_of_the_mean_size": 0.8, "mean_absolute_difference_in_changes_between_members_as_percent_of_their_mean_size": 2.2}, "PBEsol against r²SCAN": {"on_each_member's_sign": {"agree": 2, "disagree": 0}, "on_each_pair's_order": {"agree": 1, "disagree": 0}, "mean_difference": 0.01, "mean_absolute_difference_as_percent_of_the_mean_size": 1.7, "mean_absolute_difference_in_changes_between_members_as_percent_of_their_mean_size": 4.3}}}, {"quantity": "shift from free Al(iBu)3's C bonded to H and 3 C, in eV", "methods_and_checks": ["Plane-wave PAW DFT in VASP 6.6.1, as the difference of total energies with and without a core hole, corrected on a surface for the hole's periodic images. Each functional takes the same structure, which r²SCAN+rVV10 in our DFT code relaxed, mostly from a learned potential's proposal. Each element's binding energies are tied to one measured line, so the functionals' agreement on their size shows little, and it's their changes between members that test them. The runs have a frozen core, and on our test molecules r²SCAN's 2p shifts of Al, Si, P and S were on average 6 to 7% larger than all-electron PySCF's, by up to 0.6 eV, and some metals' were off by as large a share or more. A small shift whose initial- and final-state parts nearly cancel can be off by a larger one. A member with unlike atoms of an element gives the sort that its note names. Unless the quantity names an element, that atom can be of another element from one member to the next, as the one that binds comes first. Outside metals each face has its own zero, its vacuum level, so a change of binding energy between faces includes that of their potentials, and spectra wouldn't show it as it stands. Members can differ in their site and coverage, and their own records have the known errors."], "members": [{"member": "hydroxylated α-Al₂O₃(0001), with 15.3 bridging OH per nm²", "note": "1s of C in Al(iBu)3, bonded to H and 3 C; counted from free Al(iBu)3's C bonded to H and 3 C; its sort is unchecked against measurements", "r²SCAN": -1.67, "HSE06": -1.67, "PBEsol": -1.67}, {"member": "α-cristobalite SiO₂(101) with 4.9 single silanols per nm²", "note": "1s of C in Al(iBu)3, bonded to H and 3 C; counted from free Al(iBu)3's C bonded to H and 3 C; its sort is unchecked against measurements", "r²SCAN": -0.64, "HSE06": -0.64, "PBEsol": -0.66}], "agreement": {"margin": 0.1, "all methods": {"on_each_member's_sign": {"agree": 2, "disagree": 0}, "on_each_pair's_order": {"agree": 1, "disagree": 0}}, "HSE06 against r²SCAN": {"on_each_member's_sign": {"agree": 2, "disagree": 0}, "on_each_pair's_order": {"agree": 1, "disagree": 0}, "mean_difference": 0.0, "mean_absolute_difference_as_percent_of_the_mean_size": 0.0, "mean_absolute_difference_in_changes_between_members_as_percent_of_their_mean_size": 0.0}, "PBEsol against r²SCAN": {"on_each_member's_sign": {"agree": 2, "disagree": 0}, "on_each_pair's_order": {"agree": 1, "disagree": 0}, "mean_difference": -0.01, "mean_absolute_difference_as_percent_of_the_mean_size": 0.9, "mean_absolute_difference_in_changes_between_members_as_percent_of_their_mean_size": 1.9}}}, {"quantity": "shift from free Al(iBu)3's C bonded to 3 H and C, in eV", "methods_and_checks": ["Plane-wave PAW DFT in VASP 6.6.1, as the difference of total energies with and without a core hole, corrected on a surface for the hole's periodic images. Each functional takes the same structure, which r²SCAN+rVV10 in our DFT code relaxed, mostly from a learned potential's proposal. Each element's binding energies are tied to one measured line, so the functionals' agreement on their size shows little, and it's their changes between members that test them. The runs have a frozen core, and on our test molecules r²SCAN's 2p shifts of Al, Si, P and S were on average 6 to 7% larger than all-electron PySCF's, by up to 0.6 eV, and some metals' were off by as large a share or more. A small shift whose initial- and final-state parts nearly cancel can be off by a larger one. A member with unlike atoms of an element gives the sort that its note names. Unless the quantity names an element, that atom can be of another element from one member to the next, as the one that binds comes first. Outside metals each face has its own zero, its vacuum level, so a change of binding energy between faces includes that of their potentials, and spectra wouldn't show it as it stands. Members can differ in their site and coverage, and their own records have the known errors."], "members": [{"member": "hydroxylated α-Al₂O₃(0001), with 15.3 bridging OH per nm²", "note": "1s of C in Al(iBu)3, bonded to 3 H and C; counted from free Al(iBu)3's C bonded to 3 H and C (the mean of 6 such atoms, at 290.22 eV in r²SCAN, which lie from 290.04 to 290.45); its sort is unchecked against measurements", "r²SCAN": -1.59, "HSE06": -1.6, "PBEsol": -1.59}, {"member": "α-cristobalite SiO₂(101) with 4.9 single silanols per nm²", "note": "1s of C in Al(iBu)3, bonded to 3 H and C; counted from free Al(iBu)3's C bonded to 3 H and C (the mean of 6 such atoms, at 290.22 eV in r²SCAN, which lie from 290.04 to 290.45); its sort is unchecked against measurements", "r²SCAN": -0.7, "HSE06": -0.69, "PBEsol": -0.71}], "agreement": {"margin": 0.1, "all methods": {"on_each_member's_sign": {"agree": 2, "disagree": 0}, "on_each_pair's_order": {"agree": 1, "disagree": 0}}, "HSE06 against r²SCAN": {"on_each_member's_sign": {"agree": 2, "disagree": 0}, "on_each_pair's_order": {"agree": 1, "disagree": 0}, "mean_difference": 0.0, "mean_absolute_difference_as_percent_of_the_mean_size": 0.9, "mean_absolute_difference_in_changes_between_members_as_percent_of_their_mean_size": 2.2}, "PBEsol against r²SCAN": {"on_each_member's_sign": {"agree": 2, "disagree": 0}, "on_each_pair's_order": {"agree": 1, "disagree": 0}, "mean_difference": -0.005, "mean_absolute_difference_as_percent_of_the_mean_size": 0.4, "mean_absolute_difference_in_changes_between_members_as_percent_of_their_mean_size": 1.1}}}, {"quantity": "shift from the substrate's own line, of a surface atom that the species has changed, in eV", "methods_and_checks": ["Plane-wave PAW DFT in VASP 6.6.1, as the difference of total energies with and without a core hole, corrected on a surface for the hole's periodic images. Each functional takes the same structure, which r²SCAN+rVV10 in our DFT code relaxed, mostly from a learned potential's proposal. Each element's binding energies are tied to one measured line, so the functionals' agreement on their size shows little, and it's their changes between members that test them. The runs have a frozen core, and on our test molecules r²SCAN's 2p shifts of Al, Si, P and S were on average 6 to 7% larger than all-electron PySCF's, by up to 0.6 eV, and some metals' were off by as large a share or more. A small shift whose initial- and final-state parts nearly cancel can be off by a larger one. A member with unlike atoms of an element gives the sort that its note names. Unless the quantity names an element, that atom can be of another element from one member to the next, as the one that binds comes first. Outside metals each face has its own zero, its vacuum level, so a change of binding energy between faces includes that of their potentials, and spectra wouldn't show it as it stands. Members can differ in their site and coverage, and their own records have the known errors."], "members": [{"member": "hydroxylated α-Al₂O₃(0001), with 15.3 bridging OH per nm²", "note": "1s of surface O bonded to H and 2 Al, and to Al of the species; its sort is unchecked against measurements", "r²SCAN": 2.03, "HSE06": 2.04, "PBEsol": 1.86}, {"member": "α-cristobalite SiO₂(101) with 4.9 single silanols per nm²", "note": "1s of surface O bonded to H and Si, and to Al of the species; its sort is unchecked against measurements", "r²SCAN": 1.18, "HSE06": 1.18, "PBEsol": 1.1}], "agreement": {"margin": 0.1, "all methods": {"on_each_member's_sign": {"agree": 2, "disagree": 0}, "on_each_pair's_order": {"agree": 1, "disagree": 0}}, "HSE06 against r²SCAN": {"on_each_member's_sign": {"agree": 2, "disagree": 0}, "on_each_pair's_order": {"agree": 1, "disagree": 0}, "mean_difference": 0.005, "mean_absolute_difference_as_percent_of_the_mean_size": 0.3, "mean_absolute_difference_in_changes_between_members_as_percent_of_their_mean_size": 1.2}, "PBEsol against r²SCAN": {"on_each_member's_sign": {"agree": 2, "disagree": 0}, "on_each_pair's_order": {"agree": 1, "disagree": 0}, "mean_difference": -0.125, "mean_absolute_difference_as_percent_of_the_mean_size": 7.8, "mean_absolute_difference_in_changes_between_members_as_percent_of_their_mean_size": 10.6}}}]}